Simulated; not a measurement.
{"formula": "ScIn3S6", "space_group": "P2_1/m", "property": "lattice thermal conductivity", "of": {"temperature_K": 300}, "method": {"name": "the phonons' Boltzmann equation with three-phonon, four-phonon and isotope scattering, and wave-like tunnelling between branches, on forces from r²SCAN", "program": "The DFT code, phono3py 4.13 and FourPhonon 1.3, with our own scripts for the force constants", "known_error": "In our test of r²SCAN near 300 K on 7 crystals with such strongly damped phonons, it was typically a factor of 1.4 from the measured value, and mostly too low."}, "notes": ["The crystal is taken as perfectly ordered, and any mixing of its elements on one kind of site, as in a solid solution, would usually lower the conductivity, and greatly if their masses differ widely.", "The conductivity is a mean over directions, for the perfect lattice as it is at 0 K, whether or not that survives to this temperature.", "The force constants were fitted to the forces in 70 randomly displaced supercells, with Born charges found by perturbation theory with r²SCAN.", "The strongest bonds set the cubic forces' share, which says little of a loosely held atom.", "The carriers' medians are weighted by the heat that each mode carries, and that of the free path needn't be the product of the other two. These medians follow whichever modes still carry the heat, so more scattering can raise them.", "The carriers' speed along a direction is only its part that way, and the figures that name no direction are of the mean.", "Branches are counted from the lowest at each wavevector.", "The phonons' mesh has 325 wavevectors, and a listed mode's share of the heat is that of all its equivalent wavevectors together. The modes nearest Γ also stand for the longer waves that the mesh misses, so their shares, and those of the lowest frequencies, depend on the mesh.", "Tunnelling between branches is in the conductivity, and is left out of the shares of the heat and of the medians.", "An element's sites are numbered in the order in which the structure lists them.", "Wavevectors q are in the reciprocal axes of the conventional cell.", "The remaining notes are on the crystal's structure and ground state.", "The gap in r²SCAN is typically 20 to 30% too narrow, by our tests."], "caution": "Some of these results are doubtful; see the notes after them.", "structure": {"cell": {"a": 10.662, "b": 3.8, "c": 11.128, "beta": 111.35}, "sites": [["Sc", "2e", 0.1909, 0.25, 0.0446], ["In", "2e", 0.3345, 0.25, 0.4309], ["In", "2e", 0.5907, 0.25, 0.166], ["In", "2e", 0.9843, 0.25, 0.7031], ["S", "2e", 0.1067, 0.25, 0.4537], ["S", "2e", 0.2392, 0.25, 0.8047], ["S", "2e", 0.5646, 0.25, 0.3973], ["S", "2e", 0.5963, 0.25, 0.929], ["S", "2e", 0.7678, 0.25, 0.7552], ["S", "2e", 0.9608, 0.25, 0.093]], "relaxed_in": "r²SCAN", "starting_structure": "a calculated one from the Alexandria database"}, "values": {"conductivity_W_per_m_K": 1.2, "conductivity_by_axis_W_per_m_K": {"a": 1.2, "b": 1.5, "c": 0.75}, "principal_conductivities_W_per_m_K": [0.74, 1.3, 1.5], "isotopically_pure_conductivity_W_per_m_K": 1.2, "conductivity_in_100_nm_grains_W_per_m_K": 1.0, "conductivity_by_axis_within_one_100_nm_grain_W_per_m_K": {"a": 1.0, "b": 1.4, "c": 0.61}, "frequency_below_which_heat_is_carried_in_100_nm_grains_cm-1": {"50%": 47, "90%": 149}, "percent_of_heat_by_the_lowest_three_branches_in_100_nm_grains": 41, "lattice_thermal_diffusivity_mm2_per_s": 0.66, "isochoric_heat_capacity_MJ_per_m3_K": 1.82, "heat_carriers": {"median_free_path_nm": 10, "median_speed_km_per_s": 2.2, "median_lifetime_ps": 4.2, "percent_of_heat_capacity_that_carries_half_the_heat": 0.77}, "heat_carriers_along_the_best_direction": {"median_speed_km_per_s": 1.5, "median_lifetime_ps": 2.7, "percent_of_heat_capacity_that_carries_half_the_heat": 1.4}, "heat_carriers_along_the_worst_direction": {"median_speed_km_per_s": 1.6, "median_lifetime_ps": 9.0, "percent_of_heat_capacity_that_carries_half_the_heat": 0.11}, "frequency_below_which_heat_is_carried_cm-1": {"50%": 39, "90%": 127}, "percent_of_heat_by_frequency_cm-1": {"0 to 25": 14, "25 to 50": 48, "50 to 75": 15, "75 to 100": 9, "100 to 125": 4, "125 to 150": 2, "150 to 175": 1, "175 to 200": 1, "200 to 225": 1, "over 225": 5}, "percent_of_heat_by_branch": {"1": 12, "2": 23, "3": 9, "4": 20, "5": 3, "6": 4, "7 to 60": 30}, "modes_that_carry_the_most_heat": [{"branch": 4, "at": "q = (1/5, 0, 0)", "equivalent_wavevectors": 2, "frequency_cm-1": 36, "speed_km_per_s": 5.3, "lifetime_ps": 16, "percent_of_heat": 5.7}, {"branch": 4, "at": "q = (0, 0, 1/5)", "equivalent_wavevectors": 2, "frequency_cm-1": 30, "speed_km_per_s": 4.6, "lifetime_ps": 21, "percent_of_heat": 5.5}, {"branch": 2, "at": "q = (1/5, 0, 0)", "equivalent_wavevectors": 2, "frequency_cm-1": 18, "speed_km_per_s": 2.7, "lifetime_ps": 40, "percent_of_heat": 3.7}, {"branch": 2, "at": "q = (0, 1/13, 1/5)", "equivalent_wavevectors": 4, "frequency_cm-1": 27, "speed_km_per_s": 2.7, "lifetime_ps": 18, "percent_of_heat": 3.0}, {"branch": 2, "at": "q = (1/5, 1/13, 0)", "equivalent_wavevectors": 4, "frequency_cm-1": 27, "speed_km_per_s": 2.7, "lifetime_ps": 16, "percent_of_heat": 2.6}, {"branch": 4, "at": "q = (1/5, 0, −1/5)", "equivalent_wavevectors": 2, "frequency_cm-1": 35, "speed_km_per_s": 4.4, "lifetime_ps": 9.4, "percent_of_heat": 2.4}, {"branch": 2, "at": "q = (0, 0, 1/5)", "equivalent_wavevectors": 2, "frequency_cm-1": 17, "speed_km_per_s": 2.7, "lifetime_ps": 24, "percent_of_heat": 2.2}, {"branch": 4, "at": "q = (1/5, 1/13, 0)", "equivalent_wavevectors": 4, "frequency_cm-1": 47, "speed_km_per_s": 4.2, "lifetime_ps": 3.9, "percent_of_heat": 1.5}], "heat_capacity_weighted_anharmonic_linewidth_percent_of_frequency": 4.8, "cubic_forces_at_classical_thermal_displacements_percent_of_harmonic": 19, "four_phonon_percent_of_heat_carrying_phonons_scattering": 9, "tunnelling_percent_of_conductivity": 27}, "ground_state": {"method": "r²SCAN", "program": "dft", "energy_above_hull_meV_per_atom": 85, "magnetic_order": "none"}, "notes_on_the_results": {"notes": ["The direction of the lowest principal value lies 4° from c.", "The conductivity would be 8% higher without four-phonon scattering, and 1% lower in the relaxation-time approximation.", "Our own correction for the longest sound waves, which phono3py's mesh samples poorly, gives 11% of the conductivity.", "The grains' walls are taken to scatter every phonon. The conductivity in grains includes 0.33 W/(m K) of tunnelling, which was calculated again with the walls' scattering added to the modes' widths. The values by axis within one grain include tunnelling.", "Tunnelling isn't calculated again for the mean values without four-phonon scattering and with one isotope of each element, but is held at 0.33 W/(m K).", "By the fitted force constants, the lowest optical mode at Γ is 25 cm⁻¹, moving the atoms mostly along b, with 69% of its kinetic energy on In (33% on In2 and 32% on In3) and 30% on S (13% on S4); and the lowest mode of the waves that double the cell, at q = (0, 0, 1/2), is 21 cm⁻¹, moving the atoms mostly along b, with 75% of its kinetic energy on In (54% on In3 and 21% on In1) and 24% on S (13% on S1). Under 40 cm⁻¹ the fit can be off by tens of cm⁻¹, and can hide a weak instability. A mode can be low because its atoms are heavy, so these shares needn't show which atom is held most loosely.", "At 300 K its phonons are strongly damped. Heat then also shifts their frequencies, which is left out, and can change the value by a third or more.", "A separate calculation of its harmonic spectrum, by frozen waves, found no imaginary mode at its own wavevectors."]}, "run_times": {"this_property": ["Drawing of randomly displaced supercells: 1 s on 4 vCPUs (AMD EPYC).", "r²SCAN single point, 74 runs: from 10 s (60 atoms, 5 k-points) to 57 s (80 atoms, 2×2×2 k-mesh) on 16 vCPUs, summing to 28 min.", "r²SCAN DFPT permittivity and Born charges with their ground state (20 atoms, 40 k-points, further k-points of its own for the field's response): 50 s on 16 vCPUs (AMD EPYC).", "phono3py and FourPhonon, phonon Boltzmann transport with three-phonon scattering and randomly sampled four-phonon processes, after a fit of force constants to given forces (20 atoms, 325 three-phonon q-points): 7.2 min on 16 vCPUs (Intel Xeon).", "Together these used 9.5 vCPU-hours."]}}